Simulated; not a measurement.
{"what": "The least recoil energy that knocks OH off a surface, as in sputtering and in the ion step of plasma atomic layer etching", "surface": "bare amorphous HfO₂, then modified (added HF: 3 in the cell, or 2.5 per nm²)", "kick": "It's given to the group OH, led by its O, along the outward normal. All its atoms get the same velocity, whereas a real collision usually hits one. Of a recoil of the O alone, only 94% would be the motion of the group as a whole, so its threshold could be quite different.", "series": "Other records change the material, its ending, the modifier, its coverage, the kicked atoms or the angle.", "method": "Born–Oppenheimer molecular dynamics in plane-wave PAW DFT, with r²SCAN in VASP, a cutoff of 400 eV and no dipole correction. It has Γ alone, Gaussian smearing of 0.08 eV, whose free energy it follows, and the PAW files F, H, Hf_pv and O.", "search": "The kicked atoms are given one common velocity, and the rest start still, at 0 K. Velocity Verlet moves them on VASP's forces, with no thermostat and a time step that keeps each move under about 0.1 Å. As bonds stretch, the electrons are solved again from spin-polarised starts, and a lower state is taken. A trial near the threshold then goes back to about where that state became the lower. The energy that it still gains is added to the outward motion of the kicked atoms and their ligands. A trial ends once the leading atom has turned back, or has come clear, with whatever it carries, by 2.5 Å more than the covalent radii's sum and at least 4 Å, or by 0.8 Å less once it's over the whole slab and pulled by under 0.2 eV/Å. One that does neither in 1.6 ps or 700 steps, or that nears the slab's next image, counts as not leaving. One that is clear counts as leaving if it has energy to spare. That is its kinetic energy along the normal, less the binding that remains and the numerical drift of the total energy, of which a hot molecule, or one with atoms that weren't kicked, is charged only its rise's share. The binding comes from the slab and the fragment calculated apart, each neutral and as it stands. Kicks are tried until one that takes it off and one that doesn't lie within 6%. That assumes that a stronger kick never does less, which can fail where the atom runs into others or can take them with it. Where that seemed likely, a weaker kick was tried too.", "limits": "This is one site and one direction, and counts only the first flight. What leaves is taken to be neutral, and the electrons stay in their lowest state that was found. Their total spin is free to change, which a real flight may be too quick for, and would then cost more. There are no vibrations, which would spread the threshold, and no spin–orbit coupling, which would lower it for a heavy open-shell atom. It isn't the ion energy at which sputtering begins, since an ion passes on only part of its energy, and that has to be turned outwards.", "check_against_measurements": "Three thresholds in r²SCAN were checked against electron-beam damage. A threshold's largest part is the energy to free an atom, which was checked by 24 elements' cohesive energies, without zero-point or spin–orbit terms. In r²SCAN those are a mean of 0.36 eV (6%) off, and the differences between elements 0.51 eV (25%), of which 94% have the right sign. The three thresholds meet the marks that were set beforehand, and those differences miss theirs, of 20%. Neither check has a surface of this sort, so it's unchecked.", "slab": "Hf₂₈F₃H₉O₅₉, over 119 Å². The slab was cut from a glass that the learned potential PET-MAD-S 1.6 quenched from the melt, and that r²SCAN+rVV10 relaxed to zero stress. Its lower part is held, and carries three split water molecules. That potential placed the water, and annealed the slab, and r²SCAN+rVV10 then chose among several forms. Of the surface before its modification: This is one patch of 1.2 nm² of one glass, whose sites differ from each other and from other patches'. The modified layer is the lowest, in r²SCAN+rVV10 in our DFT code, of those that learned potentials proposed after 5,140 trial structures. A plasma leaves a layer that is less ordered, and often thicker. Its lattice is r²SCAN+rVV10's, from our DFT code. Its free atoms were relaxed in r²SCAN in VASP, to a largest force of 0.04 eV/Å.", "threshold_in_r²SCAN": {"eV": 8.2, "between_eV": [8.144, 8.592], "found": "where the spare energy vanishes, by interpolation", "the_O_leaves_just_above_it_as": "OH", "ratio_to_the_frozen_removal_energy": 1.3}, "the_kicked_atoms": {"about": "In r²SCAN, before the kick. Bonds are judged by distance, up to 1.25 times the covalent radii's sum, but none is counted between a compound's cations, and only one for an H on a non-metal. Bader's charges scatter by about 0.1 e between like atoms.", "kicked_mass_Da": 17.0, "depth_of_the_O_under_the_highest_atom_Å": 1.76, "bonds_to_the_rest_Å": {"O–Hf": [2.18, 2.44, 2.49]}, "bonds_within_the_group_Å": {"O–H": [0.97]}, "Bader_charges_e": {"the_kicked_O": -1.35, "the_whole_group": -0.71, "mean_of_the_atoms_that_hold_it": {"Hf": 2.65}}, "the_slab's_gap_on_these_k_points_eV": 4.34}, "frozen_removal_energy": {"about": "The energy to take the kicked atoms far away with every atom frozen, theirs and the slab's, as single points on the r²SCAN structure. The slab and the free atoms are each neutral, and each the lowest that a few starting spins led to. The other methods start from r²SCAN's electronic states, and only rVV10 has long-range dispersion. Nothing relaxes, so it's more than a desorption energy.", "eV": {"r²SCAN": 6.33, "r²SCAN+rVV10": 6.44, "PBEsol": 6.5, "RPBE": 5.64, "HSE06": 6.15}, "the_methods": "agree that it costs energy", "spread_eV": 0.86, "spread_%_of_r²SCAN's": 13.6, "moments_in_r²SCAN_μB": {"free OH": 1, "the slab that is left": 1.0}}, "trials_in_r²SCAN": [{"kick_eV": 8.144, "outcome": "OH comes clear, but would fall back", "after_fs": 89, "steps_calculated": 75, "highest_rise_of_the_group's_centre_Å": 4.03, "kinetic_energy_along_the_normal_eV": 0.56, "binding_that_remains_eV": 0.56, "spare_eV": -0.06, "gained_by_changes_of_spin_state_eV": 0.04, "drift_of_the_total_energy_%_of_the_kick": 1.3}, {"kick_eV": 8.592, "outcome": "OH leaves", "after_fs": 77, "steps_calculated": 66, "highest_rise_of_the_group's_centre_Å": 4.03, "kinetic_energy_along_the_normal_eV": 1.04, "binding_that_remains_eV": 0.53, "spare_eV": 0.42, "gained_by_changes_of_spin_state_eV": 0.03, "drift_of_the_total_energy_%_of_the_kick": 1.6}, {"kick_eV": 9.161, "outcome": "OH leaves", "after_fs": 67, "steps_calculated": 58, "highest_rise_of_the_group's_centre_Å": 4.02, "kinetic_energy_along_the_normal_eV": 1.64, "binding_that_remains_eV": 0.44, "spare_eV": 1.09, "gained_by_changes_of_spin_state_eV": 0.04, "drift_of_the_total_energy_%_of_the_kick": 1.5}], "the_slowest_flight_that_left": {"about": "In r²SCAN, after the kick of 8.592 eV. The rise, the kinetic energy and the pull are along the normal, for the centre of mass of the kicked atoms with any ligands that hung on them, less any that have broken away. Their moment is that within the PAW spheres, which hold only part of it.", "columns": ["fs", "rise_Å", "kinetic_energy_eV", "the_cell's_potential_energy_eV", "pull_back_eV_per_Å", "moment_μB"], "rows": [[5.58, 0.54, 7.4, 1.21, 3.6, 0.0], [11.76, 1.06, 5.32, 3.19, 4.0, 0.0], [19.24, 1.58, 3.46, 4.59, 2.91, 0.0], [27.98, 2.08, 2.31, 5.08, 1.83, 0.0], [36.98, 2.5, 1.74, 5.63, 0.9, 0.36], [48.85, 3.0, 1.44, 6.18, 0.44, 0.47], [62.18, 3.52, 1.22, 6.31, 0.4, 0.5], [76.51, 4.03, 1.04, 6.45, 0.28, 0.5]], "hardest_pull_eV_per_Å": 4.12, "at_a_rise_of_Å": 0.97, "as_OH_comes_clear": {"angle_from_the_normal_deg": 25, "kinetic_energy_of_its_sideways_motion_eV": 0.22, "kinetic_energy_of_its_rotation_and_vibration_eV": 0.22, "kinetic_energy_of_the_slab_eV": 0.79, "largest_move_of_an_atom_of_the_slab_Å": 1.04}}, "tests_of_the_method": {"The frozen removal energy in r²SCAN on a shifted 2×2 mesh": {"eV": 6.33, "difference_eV": 0.0, "difference_%": 0.1}}, "structure": {"about": "In Å, with atoms counted from 0.", "cell": [[11.045, 0.0, 0.0], [-0.301, 10.819, 0.0], [0.0, 0.0, 26.7]], "symbols": ["O", "O", "O", "Hf", "Hf", "O", "O", "O", "Hf", "O", "Hf", "Hf", "O", "O", "O", "O", "O", "Hf", "O", "Hf", "Hf", "O", "O", "O", "O", "O", "O", "Hf", "O", "O", "Hf", "O", "Hf", "Hf", "O", "Hf", "O", "O", "O", "Hf", "O", "H", "H", "O", "H", "H", "O", "H", "H", "O", "Hf", "O", "O", "O", "O", "O", "Hf", "Hf", "O", "O", "Hf", "O", "O", "Hf", "O", "O", "O", "O", "Hf", "O", "Hf", "O", "Hf", "O", "O", "O", "O", "Hf", "O", "Hf", "O", "Hf", "Hf", "O", "O", "O", "O", "Hf", "O", "O", "O", "O", "Hf", "F", "H", "F", "H", "F", "H"], "positions": [[4.261, 1.958, 4.916], [9.528, 8.735, 4.066], [10.165, 4.413, 4.75], [1.026, 4.792, 4.981], [-0.088, 9.996, 4.558], [4.146, 7.474, 2.655], [6.901, 8.256, 4.61], [1.971, 3.436, 3.627], [3.057, 7.979, 4.209], [5.046, 4.194, 6.951], [2.333, 1.742, 4.914], [5.618, 2.347, 6.356], [9.872, 0.572, 5.287], [7.57, 2.533, 5.751], [1.544, 9.102, 3.87], [0.983, 5.385, 6.872], [2.018, 6.307, 4.3], [8.725, 8.243, 5.782], [9.403, 6.454, 6.39], [8.717, 4.309, 6.109], [5.617, 9.168, 6.042], [10.53, 9.066, 6.431], [4.279, 2.08, 8.061], [5.564, 0.263, 6.567], [1.72, 0.124, 5.932], [3.958, 7.954, 6.117], [6.887, 7.56, 6.973], [8.797, 1.012, 6.78], [7.66, 9.826, 6.836], [9.74, 2.813, 7.216], [-0.152, 6.857, 7.828], [7.726, 4.499, 7.956], [0.732, 10.249, 7.7], [0.517, 3.438, 7.92], [1.548, 3.061, 6.13], [6.206, 5.764, 7.69], [1.466, 8.172, 7.661], [6.846, 1.814, 8.203], [5.192, 9.052, 8.168], [3.387, 7.977, 8.179], [6.962, 5.309, 5.578], [6.879, 6.044, 4.958], [6.892, 8.544, 3.691], [1.034, 0.885, 3.479], [0.503, 1.544, 3.021], [2.618, 3.776, 3.006], [4.565, 9.685, 4.312], [4.377, 10.627, 4.22], [3.936, 6.808, 2.0], [4.184, 6.148, 8.342], [4.058, 3.965, 8.826], [9.397, 8.097, 8.844], [9.947, 0.192, 8.263], [10.312, 5.051, 8.626], [5.811, 4.366, 9.623], [2.766, 10.192, 8.573], [5.169, 0.329, 8.647], [7.378, 8.695, 8.744], [0.969, 1.494, 8.363], [3.833, 2.738, 10.582], [7.417, 3.166, 9.592], [-0.042, 3.149, 10.24], [0.423, 6.85, 9.935], [4.451, 5.102, 12.797], [6.771, 6.863, 9.402], [0.418, 9.905, 9.733], [4.439, 0.105, 10.542], [6.71, 10.445, 9.491], [10.743, 1.061, 9.997], [8.326, 4.713, 10.787], [10.314, 5.136, 10.609], [8.823, 1.763, 10.335], [2.238, 10.105, 10.744], [2.064, 4.032, 9.144], [6.435, 1.849, 10.897], [7.824, 8.66, 10.932], [3.004, 8.111, 10.239], [10.143, 8.597, 10.782], [6.047, 6.184, 12.475], [7.481, 6.568, 11.217], [3.058, 3.042, 12.917], [7.507, 11.022, 11.158], [4.727, 1.57, 11.911], [1.524, 1.208, 11.073], [9.526, 10.492, 11.35], [6.418, 0.221, 12.744], [0.877, 5.01, 11.831], [1.927, 3.301, 11.074], [9.5, 6.816, 11.627], [3.322, 5.227, 11.158], [3.09, 10.821, 12.674], [0.979, 8.609, 11.852], [1.948, 6.836, 11.374], [5.56, 3.372, 12.827], [2.738, 3.025, 13.829], [4.078, 4.939, 14.676], [6.172, -0.546, 13.277], [3.124, 6.814, 13.085], [2.458, 10.925, 13.397]], "held_atoms": [0, 1, 2, 3, 4, 5, 6, 7, 8, 9, 10, 11, 12, 13, 14, 15, 16, 17, 18, 19, 20, 21, 22, 23, 24, 25, 26, 27, 28, 29, 30, 31, 32, 33, 34, 35, 36, 37, 38, 39, 40, 41, 42, 43, 44, 45, 46, 47, 48], "kicked_atoms": [80, 94], "direction_of_the_kick": [0, 0, 1], "moves_of_over_0.2_Å_by_the_end_of_the_trial_at_8.592_eV": {"O 59": [-0.07, -0.03, 0.2], "O 80": [-0.04, -0.91, 4.05], "O 89": [-0.11, -0.02, 0.18], "F 93": [-0.26, -0.09, 0.25], "H 94": [0.99, -0.77, 3.79], "F 95": [0.6, 0.85, 0.03], "H 96": [0.2, 0.02, 0.18]}}, "run_times": ["r²SCAN relaxation in VASP (99 atoms): 1,266 s on 16 vCPUs (AMD EPYC).", "single point in VASP (r²SCAN), 7 runs (97 to 99 atoms): 191 to 940 s each on 16 vCPUs (AMD EPYC, Intel Xeon).", "single points of a free atom or molecule in VASP, in several spin states (r²SCAN), 4 runs (2 atoms): 36 to 64 s each on 16 vCPUs (AMD EPYC, Intel Xeon).", "a leg of a r²SCAN trajectory in VASP, 10 runs (99 atoms): 1,903 to 5,107 s each on 16 vCPUs (AMD EPYC, Intel Xeon).", "single points in VASP (r²SCAN, r²SCAN+rVV10, PBEsol, RPBE), 2 runs (97 to 99 atoms): 326 to 637 s each on 16 vCPUs (AMD EPYC, Intel Xeon).", "single points of a free atom or molecule in VASP, in several spin states (r²SCAN, r²SCAN+rVV10, PBEsol, RPBE) (2 atoms): 67 s on 16 vCPUs (AMD EPYC).", "r²SCAN single point in VASP, with Bader's charges by critic2 (99 atoms): 269 s on 16 vCPUs (AMD EPYC).", "single points in VASP (r²SCAN, HSE06), 2 runs (97 to 99 atoms): 1,066 to 2,028 s each on 16 vCPUs (AMD EPYC, Intel Xeon).", "single points of a free atom or molecule in VASP, in several spin states (r²SCAN, HSE06) (2 atoms): 58 s on 16 vCPUs (AMD EPYC)."]}